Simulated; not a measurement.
{"formula": "LaRh2Cu4", "space_group": "I4/mmm", "property": "magnetic ground state among collinear orders", "method": {"name": "r²SCAN", "program": "dft", "known_error": "On metals with no moment on V to Ni or in an f shell in our tests, it told rightly whether a magnet has a net moment or is an antiferromagnet in 4 of 7, gave moments to 7 of 18 that have no magnetic order, and made weak magnets' moments several times too large. Its competing phases and elements may have used any of our builds. Put on one zero, their energies agreed within 0.13 meV per atom in nine of ten, but about one magnetic run in fifty ended in another state."}, "notes": ["The moments are spins alone, and a site's is that within a sphere whose radius is about 0.4 of its atom's shortest bond.", "r²SCAN can give a metal moments that are too large, or that the real one lacks, and can choose the wrong order."], "caution": "Some of these results are doubtful; see the notes after them.", "values": {"magnetic_order": "ferromagnetic", "kind_of_order_is_decided_in_this_method": true, "net_moment_μB_per_formula_unit": 1.26, "magnetisation_T": 0.14, "site_moments_μB": {"Rh": 0.6}, "spin_polarisation_at_fermi_level_percent": -21, "list_of_orders": [{"order": "parallel spins", "energy_meV_per_magnetic_atom": 0}, {"order": "spins opposed in half of the Rh–Rh pairs at 4.55 Å and half at 6.44 Å", "energy_meV_per_magnetic_atom": 9.7}, {"order": "spins opposed in half of the Rh–Rh pairs at 4.55 Å and all at 6.44 Å", "energy_meV_per_magnetic_atom": 13.9}, {"order": "spins opposed in all of the Rh–Rh pairs at 4.55 Å and none at 6.44 Å (0.5 μB on Rh)", "energy_meV_per_magnetic_atom": 23}]}, "structure": {"cell": {"a": 6.436, "c": 5.138}, "sites": [["La", "2a", 0, 0, 0], ["Rh", "4d", 0, 0.5, 0.25], ["Cu", "8h", 0.3087, 0.3087, 0]], "relaxed_in": "r²SCAN", "starting_structure": "a calculated one from the Alexandria database"}, "ground_state": {"method": "r²SCAN", "program": "dft", "energy_above_hull_meV_per_atom": 111}, "notes_on_the_results": {"notes": ["By their coarse meshes of k-points, the list's energies can be several meV off.", "The polarisation is averaged over about 0.1 eV, and is negative since it favours the minority spin.", "This is the lowest state found from 12 collinear starts. The list's distances and energies, per Rh, are from rougher runs with fewer k-points, on the structure relaxed from parallel spins. With the two compared states relaxed and with the full k-points, the best other state of short period (spins opposed in half of the pairs at 4.55 Å and all at 6.44 Å) lies 14.1 meV per Rh higher. An order that turns over less often, as with two layers up and two down, or unevenly, as with one spin in four, lies closer to parallel spins, at +8.7 meV per Rh with the full k-points, but isn't counted as the best other state. The list leaves out the state without moments, which lies at +41.", "The ground state leaves out spin–orbit coupling, which is strong on Rh, and can change or remove the moments, and with them the order and any gap."]}}